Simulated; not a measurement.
{"series": "AlCpCl2* → AlCl2* + (Cp)* (Cp is cyclopentadienyl, C5H5), on the clean faces of conductors", "what_changes": "the face", "about": "These values are gathered from the members' own records, and the series may have further members that aren't given here. A pair of members is compared in the methods that have both. The methods disagree on it if two put it in opposite orders, each by more than any stated margin, and it's otherwise too close to tell if one is within that margin. Signs are counted likewise. A percentage is null where the mean size is within the margin. Agreement between methods doesn't show that they're right.", "quantities": [{"quantity": "the reaction's energy, in eV", "methods_and_checks": ["Plane-wave PAW DFT. rev-vdW-DF2 made the structures and vibrations, from starts that learned potentials proposed, and r²SCAN+rVV10, optB88-vdW and RPBE are single points on those structures. optB88-vdW is close kin to rev-vdW-DF2, so their agreement shows little, and RPBE has no dispersion, so it binds large fragments too weakly. A star marks what is adsorbed. Each fragment is alone in its cell on a clean face, where a film that grows is crowded and rough. Energies are electronic, with no zero-point energy unless they say so. Against 9 binding energies of H, O and small molecules on Ru, Rh and Ir, derived from measurements, the mean absolute error was 0.33 eV (29% of the mean size) in rev-vdW-DF2, 0.49 (43%) in r²SCAN+rVV10, 0.33 (29%) in optB88-vdW and 0.29 (25%) in RPBE. In rev-vdW-DF2, all of them were too strong. RPBE's error is mostly that of NH₃ and two alkanes, which it binds too weakly or not at all. In rev-vdW-DF2, 7 differences between them of over 0.2 eV (0.61 on average) were 25% off, and 100% had the right sign. So rev-vdW-DF2 missed our pass mark (0.2 eV and 25%, with differences under 50% off and 85% right in sign). Trends between faces are barely tested. No measured case had a halogen, a precursor or a large ligand, or was on Mo or a compound. In all 26 whole reactions that were checked against tabulated enthalpies (of metal halides, carbonyls and RuO₄), all four methods put the way from the gaseous precursor to the film too far uphill, by a mean 1.6 to 1.9 eV a molecule (47% to 57% of the mean size). Their spread doesn't show this error, and how it's shared among the steps is unknown."], "members": [{"member": "Al₃Sc(111)", "rev-vdW-DF2": -0.66, "r²SCAN+rVV10": -0.68, "optB88-vdW": -0.59, "RPBE": -0.74}, {"member": "Al₃Ta(110)", "rev-vdW-DF2": 0.49, "r²SCAN+rVV10": 0.57, "optB88-vdW": 0.48, "RPBE": 0.26}, {"member": "Al₃Ti(110)", "rev-vdW-DF2": 0.27, "r²SCAN+rVV10": 0.3, "optB88-vdW": 0.25}, {"member": "CoAl(110)", "note": "AlCpCl2* has a ring that lies on the slab, and holds its Al by only one carbon, so it's well on the way to splitting.", "rev-vdW-DF2": 0.38, "r²SCAN+rVV10": 0.46, "optB88-vdW": 0.36, "RPBE": 0.17}, {"member": "D0₂₃-ZrAl₃(110)", "rev-vdW-DF2": 0.17, "r²SCAN+rVV10": 0.19, "optB88-vdW": 0.15, "RPBE": -0.06}, {"member": "IrAl(110)", "note": "AlCpCl2* has a ring that lies on the slab, and holds its Al by only one carbon, so it's well on the way to splitting.", "rev-vdW-DF2": 0.13, "r²SCAN+rVV10": 0.32, "optB88-vdW": 0.02, "RPBE": -0.14}, {"member": "NiAl(100)", "note": "AlCpCl2* has a ring that lies on the slab, and holds its Al by only one carbon, so it's well on the way to splitting.", "rev-vdW-DF2": -0.41, "r²SCAN+rVV10": -0.5, "optB88-vdW": -0.36, "RPBE": -0.6}, {"member": "NiAl(110)", "rev-vdW-DF2": 0.0, "r²SCAN+rVV10": -0.24, "optB88-vdW": 0.22, "RPBE": 0.22}, {"member": "Ni₂Al₃(10-11)", "rev-vdW-DF2": -0.28, "r²SCAN+rVV10": -0.15, "optB88-vdW": -0.29, "RPBE": -0.16}, {"member": "RhAl(110)", "note": "AlCpCl2* has a ring that lies on the slab, and holds its Al by only one carbon, so it's well on the way to splitting.", "rev-vdW-DF2": 0.09, "r²SCAN+rVV10": 0.24, "optB88-vdW": 0.01, "RPBE": -0.19}, {"member": "RuAl(100)", "rev-vdW-DF2": 0.43, "r²SCAN+rVV10": 0.55, "optB88-vdW": 0.46, "RPBE": 0.28}, {"member": "RuAl(110)", "note": "AlCpCl2* has a ring that lies on the slab, and holds its Al by only one carbon, so it's well on the way to splitting.", "rev-vdW-DF2": 0.15, "r²SCAN+rVV10": 0.11, "optB88-vdW": 0.21, "RPBE": -0.11}, {"member": "γ-TiAl(110)", "rev-vdW-DF2": 0.18, "r²SCAN+rVV10": 0.21, "optB88-vdW": 0.18, "RPBE": 0.01}, {"member": "η₂-CuAl(001)", "rev-vdW-DF2": 0.1, "r²SCAN+rVV10": 0.17, "optB88-vdW": 0.11, "RPBE": 0.18}, {"member": "θ-CuAl₂(001)", "rev-vdW-DF2": -0.05, "r²SCAN+rVV10": -0.08, "RPBE": -0.03}, {"member": "θ-CuAl₂(101)", "rev-vdW-DF2": 0.21, "r²SCAN+rVV10": 0.18, "optB88-vdW": 0.25, "RPBE": 0.15}]}, {"quantity": "the barrier, as the rise from the reactants to the highest of them, the top and the products, in eV", "methods_and_checks": ["Plane-wave PAW DFT. rev-vdW-DF2 made the structures and vibrations, from starts that learned potentials proposed, and r²SCAN+rVV10, optB88-vdW and RPBE are single points on those structures. optB88-vdW is close kin to rev-vdW-DF2, so their agreement shows little, and RPBE has no dispersion, so it binds large fragments too weakly. A star marks what is adsorbed. Each fragment is alone in its cell on a clean face, where a film that grows is crowded and rough. Energies are electronic, with no zero-point energy unless they say so. Against 15 barriers of small molecules on Ru, Rh, Ir and NiAl, derived from measurements (three are those of functionals that match molecular beams, one of them RPBE), the mean absolute error was 0.41 eV (46% of the mean size) in rev-vdW-DF2, 0.50 (55%) in r²SCAN+rVV10, 0.35 (39%) in optB88-vdW and 0.16 (18%) in RPBE. On average rev-vdW-DF2 put the 7 from the gas 0.56 eV (77%) too low, the 5 splittings on the surface 0.29 eV (31%) too low and the 3 recombinations 0.28 eV (22%) too high. In rev-vdW-DF2, 29 differences between them of over 0.2 eV (0.87 on average) were 58% off, and 86% had the right sign. So rev-vdW-DF2 missed our pass mark (0.2 eV and 25%, with differences under 50% off and 85% right in sign). RPBE met it. Trends between faces are barely tested. No measured case had a halogen, a precursor or a large ligand, or was on Mo or a silicide. In all 26 whole reactions that were checked against tabulated enthalpies (of metal halides, carbonyls and RuO₄), all four methods put the way from the gaseous precursor to the film too far uphill, by a mean 1.6 to 1.9 eV a molecule (47% to 57% of the mean size). Their spread doesn't show this error, and how it's shared among the steps is unknown."], "members": [{"member": "Al₃Sc(111)", "note": "On the lowest proposed path DFT found no saddle, and its start relaxed straight to the products. The top moves an atom of the slab by 1.2 Å, so it doesn't simply lie on the face as that was cut.", "r²SCAN+rVV10": 0.04, "RPBE": 0.0}, {"member": "Al₃Ta(110)", "note": "On a rigid slab the saddle has no imaginary mode, so its lowest one is left out of the rates.", "rev-vdW-DF2": 0.62, "r²SCAN+rVV10": 0.67, "optB88-vdW": 0.61, "RPBE": 0.6}, {"member": "Al₃Ti(110)", "note": "On a rigid slab the saddle has no imaginary mode, so its lowest one is left out of the rates.", "rev-vdW-DF2": 0.54, "r²SCAN+rVV10": 0.59, "optB88-vdW": 0.53, "RPBE": 0.53}, {"member": "CoAl(110)", "note": "AlCpCl2* has a ring that lies on the slab, and holds its Al by only one carbon, so it's well on the way to splitting. The top has a moment, but r²SCAN+rVV10 would make the whole slab a magnet. So that method ran without spin, and its energy includes rev-vdW-DF2's change with spin, of -0.03 eV. The top has a moment in RPBE that differs from rev-vdW-DF2's by over 2 μB, so that energy may include the slab's own magnetism.", "rev-vdW-DF2": 0.64, "r²SCAN+rVV10": 0.75, "optB88-vdW": 0.59, "RPBE": 0.42}, {"member": "D0₂₃-ZrAl₃(110)", "rev-vdW-DF2": 0.35, "r²SCAN+rVV10": 0.36, "optB88-vdW": 0.34, "RPBE": 0.31}, {"member": "IrAl(110)", "note": "AlCpCl2* has a ring that lies on the slab, and holds its Al by only one carbon, so it's well on the way to splitting.", "r²SCAN+rVV10": 1.05, "optB88-vdW": 0.81, "RPBE": 0.81}, {"member": "NiAl(100)", "note": "AlCpCl2* has a ring that lies on the slab, and holds its Al by only one carbon, so it's well on the way to splitting.", "rev-vdW-DF2": 0.08, "r²SCAN+rVV10": 0.0, "optB88-vdW": 0.16, "RPBE": 0.06}, {"member": "NiAl(110)", "rev-vdW-DF2": 0.23, "r²SCAN+rVV10": 0.0, "optB88-vdW": 0.44, "RPBE": 0.55}, {"member": "Ni₂Al₃(10-11)", "rev-vdW-DF2": 0.3, "r²SCAN+rVV10": 0.4, "optB88-vdW": 0.3, "RPBE": 0.54}, {"member": "RhAl(110)", "note": "AlCpCl2* has a ring that lies on the slab, and holds its Al by only one carbon, so it's well on the way to splitting.", "rev-vdW-DF2": 0.32, "r²SCAN+rVV10": 0.41, "optB88-vdW": 0.24, "RPBE": 0.18}, {"member": "RuAl(100)", "note": "The saddle's mode hardly changes the reacting Al–C distance, so it's mainly another motion, such as a turn, a slide or an approach to the slab. On a rigid slab the saddle has no imaginary mode, so its lowest one is left out of the rates. ", "rev-vdW-DF2": 0.71, "r²SCAN+rVV10": 0.99, "optB88-vdW": 0.75, "RPBE": 0.91}, {"member": "RuAl(110)", "note": "AlCpCl2* has a ring that lies on the slab, and holds its Al by only one carbon, so it's well on the way to splitting. The minimum just after the top lies 0.21 eV below the products apart, so the way back from there is that much higher.", "rev-vdW-DF2": 0.46, "r²SCAN+rVV10": 0.51, "optB88-vdW": 0.48, "RPBE": 0.35}, {"member": "γ-TiAl(110)", "rev-vdW-DF2": 0.39, "r²SCAN+rVV10": 0.43, "optB88-vdW": 0.39, "RPBE": 0.4}, {"member": "η₂-CuAl(001)", "rev-vdW-DF2": 0.71, "r²SCAN+rVV10": 0.83, "optB88-vdW": 0.7, "RPBE": 0.82}, {"member": "θ-CuAl₂(001)", "rev-vdW-DF2": 0.37, "r²SCAN+rVV10": 0.33, "optB88-vdW": 0.34, "RPBE": 0.59}, {"member": "θ-CuAl₂(101)", "rev-vdW-DF2": 0.57, "r²SCAN+rVV10": 0.46, "optB88-vdW": 0.59, "RPBE": 0.55}]}]}